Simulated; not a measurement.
{"formula": "MgPd6Au2", "space_group": "C2/m", "property": "Bader charges", "method": {"name": "r²SCAN, with Bader's analysis of the density", "program": "our DFT code", "known_error": "In our tests on over 100 crystals, our DFT code's and VASP's mean charges of an element differed by 0.01 e in the median, and by about 0.3 e at most, in perchlorates, where our DFT code's match a calculation with all the electrons."}, "notes": ["Sites are numbered by element in the order of the structure's list, and are given only where an element's atoms differ by 0.05 e or more.", "A Bader charge is not an oxidation state: in a salt it's usually smaller, and in an alloy it also counts how the atoms share the space.", "Our own script averages the atoms' charges, and gives any maximum of the density on a bond between two like atoms of a non-metal or metalloid to those atoms.", "Electrons between the atoms, as in an electride, count as an atom's unless the density has a maximum there.", "The values leave out spin–orbit coupling."], "caution": "The crystal's structure or ground state is in some doubt; see the notes after the results.", "values": {"mean_charges_e": {"Mg": 1.63, "Pd": -0.14, "Au": -0.41}, "charges_of_unlike_sites_e": {"Pd1": -0.1, "Pd2": -0.31, "Pd3": 0.01}, "mean_basin_volumes_Å3": {"Mg": 5.4, "Pd": 16.2, "Au": 18.9}}, "structure": {"cell": {"a": 8.826, "b": 3.974, "c": 8.381, "beta": 107.47}, "sites": [["Mg", "2a", 0, 0, 0], ["Pd", "4i", -0.0001, 0, 0.3327], ["Pd", "4i", 0.3344, 0, 0.1107], ["Pd", "4i", 0.3347, 0, 0.4448], ["Au", "4i", 0.3323, 0, 0.7772]], "relaxed_in": "r²SCAN", "starting_structure": "a calculated one from the Alexandria database"}, "ground_state": {"method": "r²SCAN", "program": "our DFT code", "energy_above_hull_meV_per_atom": 8, "magnetic_order": "none"}, "notes_on_the_results": {"notes": ["The remaining notes are on the crystal's structure and ground state.", "The crystal lies 8 meV per atom above another structure of this formula, one from Alexandria in space group P4_2/mnm."]}, "run_times": {"this_property": ["Our DFT code, r²SCAN single point with Bader charges (9 atoms, 675 k-points): 14 s on 16 vCPUs (AMD EPYC)."]}}